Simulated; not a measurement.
{"formula": "Pd7AuTe2", "space_group": "I4/mmm", "property": "electric field gradients and quadrupole couplings", "method": {"name": "r²SCAN", "program": "our DFT code", "known_error": "These runs use's own PAW data, which differ from the ground state's."}, "notes": ["The gradients are for atoms at rest. Vzz is the tensor's principal value of largest size. A coupling is the size of eQVzz/h, for the isotope's tabulated quadrupole moment Q (Stone, IAEA, INDC(NDS)-0833, 2021). A site's number counts its element's sites in the structure's order.", "Spin–orbit coupling is left out, which can move the gradients at and beside Au and Te. In our tests it moved some heavy elements' by next to nothing, and Bi's in Bi₂Se₃ by over half."], "caution": "Some of these results are doubtful; see the notes after them.", "structure": {"cell": {"a": 4.016, "c": 22.372}, "sites": [["Pd", "2a", 0, 0, 0], ["Pd", "4d", 0, 0.5, 0.25], ["Pd", "8g", 0, 0.5, 0.0892], ["Au", "2b", 0, 0, 0.5], ["Te", "4e", 0, 0, 0.1665]], "relaxed_in": "r²SCAN", "starting_structure": "a calculated one from the Alexandria database"}, "values": {"sites": {"Pd1": {"Vzz_1e21_V_per_m2": 1.05, "asymmetry": 0.0, "isotope": "105Pd", "quadrupole_coupling_size_MHz": 16.8, "highest_NQR_line_MHz": 5.03}, "Pd2": {"Vzz_1e21_V_per_m2": 2.88, "asymmetry": 0.0, "isotope": "105Pd", "quadrupole_coupling_size_MHz": 45.9, "highest_NQR_line_MHz": 13.8}, "Pd3": {"Vzz_1e21_V_per_m2": -4.76, "asymmetry": 0.43, "isotope": "105Pd", "quadrupole_coupling_size_MHz": 75.9, "highest_NQR_line_MHz": 22.0}, "Au": {"Vzz_1e21_V_per_m2": 1.57, "asymmetry": 0.0, "Vzz_axis": "along c", "isotope": "197Au", "quadrupole_coupling_size_MHz": 20.8, "highest_NQR_line_MHz": 10.4}, "Te": {"Vzz_1e21_V_per_m2": -4.65, "asymmetry": 0.0}}}, "ground_state": {"method": "r²SCAN", "program": "our DFT code", "energy_above_hull_meV_per_atom": 44, "magnetic_order": "none"}, "notes_on_the_results": {"notes": ["By Löwdin's projections in our DFT code, Au's d orbitals hold 9.75 electrons, and dxy + dx²−y² − (dxz + dyz)/2 − dz² is 0.00, with z along the axis of Vzz. These counts move charge from anions to cations, so they compare only between sites with like neighbours, and to about 0.03 electron. A positive imbalance makes Vzz more positive, but uneven p orbitals, which aren't counted, often outweigh it.", "The gradient at Pd1, Pd2 and Pd3 is what is left of large parts that cancel. In our repeats of gradients over 0.3 × 10²¹ V/m² that passed our other checks, our DFT code's and VASP's sizes differed by over a quarter at 3 of 36 sites of Pd.", "The gradient at Au is less sure than the known error says. Those of linear gold(I) were 11 to 38% too small, and those of square-planar gold(III) up to 1.9 mm/s off, most of all where the measured one is near zero.", "At Pd1, Pd2, Pd3 and Te, a coarser mesh of k-points may change the gradient by up to a quarter, or by 0.04 × 10²¹ V/m² where it is small."]}, "run_times": {"this_property": ["Our DFT code, r²SCAN single point with electric field gradients (10 atoms, 2,304 k-points): 2.5 min on 4 vCPUs (Intel Xeon).", "Our DFT code, r²SCAN single point with electric field gradients on a coarser k-mesh as a check (10 atoms, 1,024 k-points): 36 s on 4 vCPUs (Intel Xeon).", "Our DFT code, r²SCAN single point (10 atoms, 576 k-points): 26 s on 4 vCPUs (AMD EPYC).", "Together these used 14 vCPU-minutes."]}}